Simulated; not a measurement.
{"formula": "LaBiSe3", "space_group": "Cmcm", "property": "band gap", "method": {"name": "HSE06, without phonons or spin–orbit coupling, but for the values that name the coupling", "program": "dft", "known_error": "In our tests on 56 compounds of Tl, Pb or Bi, HSE06 without spin–orbit coupling missed the measured gap by 0.5 eV on average, and was usually too wide."}, "notes": ["HSE06's band edges were sought on its k-mesh, at points where the ground state's bands lie at or near their edges, and where its own levels pointed to a narrower gap. So a place that symmetry doesn't fix is usually taken from those bands, and is only rough.", "The change that spin–orbit coupling makes to the gap is from HSE06 made self-consistent with it.", "The gap with the coupling is the one to compare with measurement.", "In our tests on 16 gaps under 4 eV, HSE06 with the coupling was 0.2 eV narrower than measured on average, and it can be 1 eV narrower in an ionic crystal.", "Coordinates of k are in the reciprocal axes of the conventional cell.", "The remaining notes are on the crystal's structure and ground state.", "The ground state's two gaps alone don't show whether spin–orbit coupling has inverted the bands."], "values": {"band_gap_eV": 1.34, "gap_type": "indirect", "valence_top_at": "zone-boundary point k = (0, 1, 0)", "conduction_bottom_at": "near k = (0, 1, 0.33)", "least_direct_gap_eV": 1.39, "least_direct_gap_at": "zone-boundary point k = (0, 1, 0)", "band_gap_with_spin_orbit_eV": 0.43, "gap_type_with_spin_orbit": "direct, or nearly so", "least_direct_gap_with_spin_orbit_eV": 0.43}, "structure": {"cell": {"a": 4.148, "b": 13.474, "c": 10.15}, "sites": [["La", "4c", 0, 0.2486, 0.25], ["Bi", "4a", 0, 0, 0], ["Se", "4c", 0, 0.9067, 0.25], ["Se", "8f", 0, 0.3501, 0.5578]], "relaxed_in": "r²SCAN+rVV10", "starting_structure": "a calculated one, made by putting other elements into a structure from the Materials Project or the Crystallography Open Database and relaxing it with the learned potential PET-OMat"}, "ground_state": {"method": "r²SCAN+rVV10", "program": "dft", "energy_above_hull_meV_per_atom": 28, "band_gap_eV": 1.11, "band_gap_with_spin_orbit_eV": 0.29, "magnetic_order": "none"}, "notes_on_the_results": {"notes": ["At their nearest, the two edges' k-points lie 0.21 Å⁻¹ apart.", "The remaining notes are on the crystal's structure and ground state.", "Another structure of this formula, one from Alexandria in space group Pnma, lies 6 meV per atom below the crystal."]}, "run_times": {"this_property": ["HSE06 single point with band energies, 3 runs (10 atoms): from 21 s (12 k-points, bands at 5 k-points) to 39 s (48 k-points, bands at 3 k-points) on 16 vCPUs (AMD EPYC), summing to 88 s.", "HSE06+SOC single point with band energies, 2 runs (10 atoms, 48 k-points): 1.9 min (bands at 1 k-point) and 2.7 min (bands at 4 k-points) on 32 vCPUs (AMD EPYC).", "Together these used 2.8 vCPU-hours."]}}